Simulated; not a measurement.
{"formula": "BiSbTe3", "space_group": "R3m", "property": "point defect", "of": {"defect": "V on Sb's site"}, "method": {"name": "DD-RSH-CAM supercell at one k-point, with the atoms held where r²SCAN+rVV10 left them after a search in PBEsol, and corrected for its size", "program": "VASP 6.6.1, with our DFT code for the band gap and the permittivities, and pydefect 0.10.1 for the correction", "known_error": "Only four levels of V to Ni in semiconductors were checked, which were 0.5 eV from measured ones on average and up to 1.2."}, "notes": ["Those differ slightly, which adds to the error of any difference between the runs, and can by itself fail a check.", "The remaining notes are on the crystal's structure and ground state.", "Without spin–orbit coupling, the gap in r²SCAN+rVV10 of a compound of Pb, Bi or Po can be far wider than the real one, as it is in PbTe and Bi₂Te₃.", "With spin–orbit coupling a gap in r²SCAN+rVV10 is usually too narrow, so it needn't be nearer the real one than the gap without."], "caution": "Some of these results are doubtful; see the notes after them.", "structure": {"cell": {"a": 4.338, "c": 31.251}, "sites": [["Bi", "3a", 0, 0, 0], ["Sb", "3a", 0, 0, 0.2046], ["Te", "3a", 0, 0, 0.3893], ["Te", "3a", 0, 0, 0.6006], ["Te", "3a", 0, 0, 0.8181]], "relaxed_in": "r²SCAN+rVV10", "starting_structure": "a calculated one from the Materials Project"}, "values": {"stable_charges": null, "transition_levels": null}, "ground_state": {"method": "r²SCAN+rVV10", "program": "our DFT code", "energy_above_hull_meV_per_atom": 2, "magnetic_order": "none"}, "notes_on_the_results": {"notes": ["Charges from +2 to −2 were calculated, in a supercell of 50 atoms whose images lie 11.5 Å apart. There, at one mean-value k-point, away from Γ, VASP relaxed 25 defect structures with PBEsol, and then, with r²SCAN+rVV10, the best at each charge that the defect held. A relaxation stops, often at its first step in the second functional, once it is predicted to gain under 4 meV more in the first or 8 meV in the second, and that gain is counted. One that runs out of steps may have up to 50 meV left. The size correction (after Kumagai and Oba) uses a static permittivity of 23 to 150 by axis, from our DFT code's perturbation theory with r²SCAN. That functional gives this crystal a direct gap of only 0.51 eV, so the permittivity is a rough one, from a coarse k-mesh that avoids the points of high symmetry.", "VASP then ran DD-RSH-CAM on three of the defect's structures and on the perfect cell, with the atoms held. Those are the states that were stable in r²SCAN or might become so, and the hybrid hasn't tested any other charge. The valence-band top is the perfect cell's highest level, moved by r²SCAN's step from its k-point to the true top, and the gap of 0.5 eV is DD-RSH-CAM's by our DFT code. Spin–orbit coupling is left out, and may narrow that gap by up to about 1 eV. DD-RSH-CAM's share of exact exchange falls from 100% at short range to 3% at long range, which is the inverse of the crystal's electronic permittivity, and is half way between at 0.4 Å.", "Its levels in DD-RSH-CAM aren't settled, since not every run finished soundly.", "Counting from the valence-band top, the study from r²SCAN+rVV10's energies, in HSE06's gap of 0.6 eV, has (0/−1) at 0.07 eV. That puts (0/−1) 0.57 eV below HSE06's conduction-band bottom.", "These further numbers aren't settled. By DD-RSH-CAM's own states, at 0 and −1, the charge is −1 throughout the gap."]}, "run_times": {"this_property": ["Our DFT code, r²SCAN DFPT permittivity and Born charges with their ground state (5 atoms, 338 k-points, further k-points of its own for the field's response): 64 s on 16 vCPUs (AMD EPYC).", "Our DFT code, RPA@r²SCAN dielectric matrix at one q-point with its ground state (5 atoms, 4 k-points, 708 empty bands, 150 eV screening cutoff): 9 s on 16 vCPUs (AMD EPYC).", "Our DFT code, DD-RSH-CAM single point (5 atoms, 100 k-points): 39 s on 16 vCPUs (AMD EPYC).", "Our DFT code, DD-RSH-CAM's screened stand-in single point with band energies (5 atoms, 100 k-points, bands at 9 k-points): 2.2 min on 16 vCPUs (AMD EPYC).", "Our DFT code, r²SCAN single point, 2 runs (5 atoms): 9 s (64 k-points) and 10 s (338 k-points) on 4 vCPUs.", "Our DFT code, r²SCAN single point with band energies, 4 runs (5 atoms): from 8 s (144 k-points, bands at 14 k-points) to 15 s (144 k-points, bands at 88 k-points) on 4 vCPUs, summing to 39 s.", "Our DFT code, HSE06 single point with band energies (5 atoms, 100 k-points, bands at 9 k-points): 97 s on 16 vCPUs (AMD EPYC).", "Our DFT code, r²SCAN DFPT permittivity and Born charges with their ground state (5 atoms, 50 k-points): 2.5 min on 4 vCPUs (AMD EPYC).", "Our DFT code, r²SCAN DFPT Γ-point phonons with their ground state (5 atoms, 50 k-points): 6.8 min on 4 vCPUs (Intel Xeon 6975P-C).", "pydefect, finite-size charge corrections, 23 runs: 2 to 4 s each on 4 vCPUs, summing to 55 s.", "Its runs, timed or not, include those on the perfect crystal, and the semilocal search for the defect's structures."]}}